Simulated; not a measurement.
{"formula": "BaMoN3", "space_group": "C2/m", "property": "band gap", "method": {"name": "HSE06, without phonons or spin–orbit coupling, but for the values that name the coupling", "program": "dft", "known_error": "In our tests on 150 semiconductors to which it gave 1 to 4 eV, HSE06 missed the measured gap by 0.3 eV on average, and was up to about 1 eV too narrow in ionic ones."}, "notes": ["HSE06's band edges were sought on its k-mesh, at points where the ground state's bands lie at or near their edges, and where its own levels pointed to a narrower gap. So a place that symmetry doesn't fix is usually taken from those bands, and is only rough.", "Coordinates of k are in the reciprocal axes of the conventional cell."], "structure": {"cell": {"a": 13.652, "b": 3.895, "c": 6.54, "beta": 105.31}, "sites": [["Ba", "4i", 0.1051, 0, 0.3149], ["Mo", "4i", 0.3388, 0, 0.1214], ["N", "4i", 0.1886, 0, 0.9846], ["N", "4i", 0.3534, 0, 0.3976], ["N", "4i", 0.4705, 0, 0.0646]], "relaxed_in": "r²SCAN", "starting_structure": "a calculated one from the Alexandria database"}, "values": {"band_gap_eV": 1.24, "gap_type": "indirect", "valence_top_at": "near k = (0.34, 0, −0.1)", "conduction_bottom_at": "zone-boundary point k = (1, 0, 0)", "least_direct_gap_eV": 1.28, "least_direct_gap_at": "near k = (0.33, 0, −0.05)", "band_gap_with_spin_orbit_eV": 1.24}, "ground_state": {"method": "r²SCAN", "program": "dft", "energy_above_hull_meV_per_atom": 68, "band_gap_eV": 0.68, "magnetic_order": "none"}, "notes_on_the_results": {"notes": ["Spin–orbit coupling doesn't change the gap in r²SCAN on this structure, and so is taken not to change HSE06's."]}, "run_times": {"this_property": ["HSE06 single point with band energies (10 atoms, 96 k-points, bands at 6 k-points): 19 s on 16 vCPUs (AMD EPYC).", "r²SCAN+SOC single point with band energies (10 atoms, 96 k-points, with a search for the band edges over many further k-points): 14 s on 16 vCPUs (AMD EPYC).", "Together these used 8.8 vCPU-minutes.", "Of these, the runs added for a study of the band edges with spin–orbit coupling (methods run: r²SCAN+SOC) used 3.7 vCPU-minutes.", "A calculation may also rest on runs that weren't added for it."]}}